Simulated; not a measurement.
{"material": "amorphous SiO₂/largely crystalline HfO₂ with an oxide layer of U, at 3.6×10¹⁴ cations/cm²", "family": "thinner and thicker dipole layers between amorphous silica and largely crystalline hafnia", "design": {"dopant": "U", "codopant": null, "share": 50, "cations": 4}, "added_cations_1e14_per_cm2": {"U": 3.63}, "method": "Learned potentials made this structure. NEP89 quenched the two films, and PET-MAD relaxed them, and then, with every mass set to 25 u, melted the middle of the stack at 5000 K, held it at 3200 K for 4.5 ps, cooled it to 1400 K in 9 ps and then to 100 K, and relaxed it. r²SCAN at 500 eV (PAW, Γ point, dipole correction) then relaxed it for up to 12 steps, towards 0.12 eV/Å. Atoms tagged 0 stayed where the potentials put them, and those tagged 2 moved as one body. The undoped stacks' and crystalline oxides' values were calculated beforehand in the DFT code, with the same PAW files. A threshold shift is the vacuum step of a blank, which is the same stack with a layer of HfO₂, less this stack's. The blank's layer has as many cations as this one. What HSE06 adds to the blank is taken from a blank with eight. No cell was tested for whether bonds still join the silica to the hafnia.", "check_against_measurements": "At this dose the method failed its check. With La, Al and Y, mean shifts from the blank were 0.165 V off, where predicting no shift gives 0.166, though the three came out in the measured order. From the stack with no layer, which wasn't the check's zero, they were 0.05 V off. The measured values were interpolated or scaled from other doses, and the other elements and quantities are unchecked at this one. No measured shift was compared for U.", "limits": "There is no silicon channel, gate metal or fixed charge, and the layer was put at the interface by hand. The potentials have no explicit long-range electrostatics. PET-MAD's energies favour large dipoles more than r²SCAN's do, so it probably exaggerates differences between layers. The slab's free faces can set its gap. The melt's height is fixed by an assumed volume for each oxide, which the added thickness mostly repeats.", "note": "This is one small glass. Its step scatters from glass to glass by 0.6 to 1.2 V, depending on the layer, so only the mean of many is a prediction. A state's shares are as the DFT code divides it among the atoms, and another division would give other shares.", "zero_of_the_shifts": "The blank only adds HfO₂ to HfO₂, which should shift nothing, yet its vacuum step lies 0.21 ± 0.05 V from that of the stack with no layer, for an unknown cause. So the zero of these shifts is unsure by about that much, and those from the blank were mostly more negative than the measured ones.", "threshold_shift_of_all_cells_V": {"mean": -0.295, "standard_error": 0.068, "cells": 122, "mean_from_the_stack_with_no_layer": -0.094}, "r2SCAN": {"vacuum_step_hafnia_less_silica_eV": -1.245, "slab_gap_eV": 1.034, "highest_filled_state_shares": {"Si": 0.01, "O": 0.95, "Hf": 0.04, "U": 0.0}, "lowest_empty_state_shares": {"Si": 0.0, "O": 0.08, "Hf": 0.0, "U": 0.92}, "threshold_shift_V": -0.575, "largest_force_left_eV_per_angstrom": 0.105, "dopants": {"U": {"effective_coordination_number": 4.0, "oxygen_bond_angstrom": 1.955, "share_of_its_oxygens_on_Si": 0.53, "share_of_its_oxygens_on_Hf": 0.07}}, "Si_O_Si_bridges": 37, "oxygens_on_one_Si": 22, "O_O_bonds": 0}, "structure_from_the_learned_potentials": {"cell_angstrom": [10.5, 10.5, 29.0], "elements": "Si Si Si O O O O O Si O O O O O O O O O Si O Si O O O Si O O O O O Si O Si O O Si Si O Si Si Si O O O Si O O O Si O O Si O Si Si O O O O O O O O Si O O O Si Si O Si Si Hf O O Hf Hf O Hf O O O O O O Hf O Hf O Hf Hf O O Hf Hf O O O O Hf O O Hf O O O O Hf Hf Hf O Hf O O O O O Hf O O O O O Hf O Hf Hf O Hf O O O Hf O Hf O O O O O Hf O O O O O U O U O O O U O O O O O O U", "tags": "1010001100100101101101001010101101011000111101100110110100011001010110001221222122211212222212121222111211211122111121211121212211112222212111211111111111111111", "positions_angstrom": [[3.903, 4.928, 12.136], [5.356, 6.507, 6.115], [5.544, 1.587, 9.419], [4.18, 5.397, 5.954], [1.628, 4.806, 5.882], [1.114, 8.47, 8.049], [5.002, 2.393, 10.679], [10.013, 9.256, 19.46], [8.049, 5.33, 6.326], [6.78, 2.412, 8.779], [5.447, 4.72, 14.822], [6.089, 2.103, 6.263], [2.906, 4.525, 8.178], [5.662, 5.244, 17.386], [0.042, 10.028, 6.25], [5.597, 2.51, 13.263], [9.677, 0.527, 15.924], [6.75, 5.894, 5.521], [2.776, 5.61, 9.403], [8.611, 6.921, 13.898], [1.043, 8.726, 6.456], [5.382, 7.974, 10.117], [2.514, 9.02, 5.897], [9.442, 9.755, 8.583], [0.598, 1.633, 9.778], [4.476, 9.098, 7.801], [2.946, 8.489, 12.706], [7.927, 3.803, 6.835], [7.768, 4.066, 13.661], [8.487, 1.21, 7.032], [7.508, 8.067, 14.274], [1.916, 0.955, 10.383], [0.017, 8.71, 9.206], [3.354, 3.389, 12.39], [3.513, 2.834, 6.241], [0.195, 4.542, 10.65], [10.096, 2.847, 18.948], [0.571, 7.324, 5.796], [4.574, 1.642, 6.614], [4.758, 7.742, 8.635], [4.409, 2.146, 12.18], [0.61, 10.413, 13.191], [5.951, 0.088, 9.91], [6.296, 8.137, 13.133], [0.358, 5.767, 6.235], [0.727, 3.213, 9.937], [0.696, 9.117, 10.626], [5.62, 6.753, 7.697], [9.351, 6.058, 8.761], [1.348, 5.646, 10.217], [9.266, 4.954, 9.938], [4.083, 9.208, 6.22], [3.821, 5.261, 10.567], [10.076, 6.805, 14.628], [9.804, 0.37, 7.454], [9.605, 7.432, 9.512], [4.896, 7.964, 5.496], [0.142, 5.61, 7.856], [4.504, 1.344, 8.219], [6.778, 0.32, 12.404], [3.101, 5.92, 13.128], [0.369, 1.413, 8.159], [4.37, 0.25, 5.796], [5.283, 4.097, 16.292], [9.456, 5.36, 5.5], [2.846, 7.546, 15.325], [3.315, 7.041, 8.801], [2.48, 7.302, 13.736], [6.136, 4.032, 13.534], [8.207, 6.273, 7.647], [3.06, 4.377, 6.555], [7.349, 2.369, 7.243], [4.724, 5.46, 19.302], [9.972, 5.323, 23.448], [6.475, 8.13, 23.504], [8.15, 4.966, 19.41], [1.225, 9.281, 23.073], [9.974, 0.073, 23.449], [8.222, 4.03, 23.077], [4.746, 1.372, 18.032], [1.224, 7.811, 21.682], [1.222, 5.287, 21.49], [2.972, 5.323, 23.444], [10.248, 5.199, 14.97], [3.042, 9.27, 18.884], [2.974, 1.447, 21.974], [8.686, 3.217, 18.205], [8.225, 9.28, 23.077], [6.47, 2.88, 23.504], [6.472, 1.444, 21.979], [1.223, 4.031, 23.072], [8.221, 2.559, 21.691], [6.103, 9.095, 18.952], [2.974, 6.697, 21.974], [6.767, 2.219, 18.187], [4.732, 0.036, 21.491], [6.42, 3.856, 19.437], [2.974, 8.133, 23.499], [4.729, 5.287, 21.492], [4.724, 4.031, 23.074], [2.869, 1.206, 19.84], [6.525, 6.446, 19.782], [2.709, 7.762, 17.314], [8.224, 7.81, 21.688], [4.497, 7.186, 17.98], [0.957, 3.409, 18.214], [8.222, 5.284, 21.494], [2.013, 10.073, 11.85], [6.6, 7.353, 17.621], [9.954, 7.65, 18.008], [4.726, 7.811, 21.686], [9.971, 1.445, 21.977], [2.949, 6.426, 19.92], [10.001, 4.032, 20.058], [1.56, 1.038, 17.538], [6.37, 2.906, 16.393], [8.223, 0.035, 21.494], [8.005, 9.992, 19.321], [6.473, 5.321, 23.451], [10.2, 1.398, 19.676], [3.784, 3.544, 16.588], [8.0, 0.736, 17.894], [1.222, 0.036, 21.49], [1.246, 10.324, 19.176], [9.976, 8.132, 23.5], [4.656, 10.408, 19.407], [4.727, 9.281, 23.075], [1.221, 2.56, 21.683], [1.322, 5.17, 19.424], [0.682, 2.484, 14.736], [8.321, 6.123, 17.803], [1.329, 6.406, 17.8], [6.475, 6.694, 21.978], [4.724, 2.561, 21.685], [9.973, 6.696, 21.976], [6.474, 0.071, 23.453], [2.975, 0.073, 23.443], [6.476, 1.013, 19.935], [2.971, 2.883, 23.498], [9.794, 1.11, 10.701], [2.959, 2.464, 18.026], [1.038, 9.061, 17.434], [9.974, 2.882, 23.502], [10.067, 6.49, 19.778], [9.035, 1.71, 13.32], [0.827, 7.23, 13.671], [0.865, 0.206, 15.558], [3.206, 4.043, 19.256], [5.924, 9.365, 11.535], [3.88, 0.6, 12.249], [6.771, 7.83, 15.689], [10.452, 4.292, 12.221], [9.694, 3.477, 14.069], [8.127, 9.092, 11.244], [2.585, 10.481, 15.185], [8.202, 8.579, 17.889], [8.392, 9.444, 13.992], [10.041, 7.664, 15.96], [5.525, 4.962, 12.356], [9.012, 10.481, 12.281]]}, "structure_after_r2SCAN": {"cell_angstrom": [10.5, 10.5, 29.0], "elements": "Si Si Si O O O O O Si O O O O O O O O O Si O Si O O O Si O O O O O Si O Si O O Si Si O Si Si Si O O O Si O O O Si O O Si O Si Si O O O O O O O O Si O O O Si Si O Si Si Hf O O Hf Hf O Hf O O O O O O Hf O Hf O Hf Hf O O Hf Hf O O O O Hf O O Hf O O O O Hf Hf Hf O Hf O O O O O Hf O O O O O Hf O Hf Hf O Hf O O O Hf O Hf O O O O O Hf O O O O O U O U O O O U O O O O O O U", "tags": "1010001100100101101101001010101101011000111101100110110100011001010110001221222122211212222212121222111211211122111121211121212211112222212111211111111111111111", "positions_angstrom": [[4.17, 4.938, 12.037], [5.356, 6.507, 6.115], [5.544, 1.602, 9.409], [4.18, 5.397, 5.954], [1.628, 4.806, 5.882], [1.114, 8.47, 8.049], [5.026, 2.468, 10.628], [10.672, 9.509, 19.184], [8.049, 5.33, 6.326], [6.78, 2.412, 8.779], [6.001, 4.935, 14.539], [6.089, 2.103, 6.263], [2.906, 4.525, 8.178], [6.279, 5.42, 17.144], [0.042, 10.028, 6.25], [5.891, 2.563, 13.139], [10.231, 0.372, 15.755], [6.75, 5.894, 5.521], [2.809, 5.606, 9.389], [9.095, 6.953, 13.692], [1.043, 8.726, 6.456], [5.432, 8.007, 10.101], [2.514, 9.02, 5.897], [9.442, 9.755, 8.583], [0.726, 1.678, 9.72], [4.476, 9.098, 7.801], [3.377, 8.557, 12.444], [7.927, 3.803, 6.835], [8.121, 4.113, 13.281], [8.487, 1.21, 7.032], [7.916, 8.012, 14.058], [2.06, 0.957, 10.243], [0.017, 8.71, 9.206], [3.584, 3.457, 12.467], [3.513, 2.834, 6.241], [0.286, 4.564, 10.604], [10.773, 3.092, 18.66], [0.571, 7.324, 5.796], [4.574, 1.642, 6.614], [4.758, 7.742, 8.635], [4.596, 2.202, 12.173], [0.912, 10.477, 13.041], [5.961, 0.123, 9.967], [6.686, 7.99, 12.944], [0.358, 5.767, 6.235], [0.871, 3.252, 9.897], [0.704, 9.177, 10.614], [5.62, 6.753, 7.697], [9.351, 6.058, 8.761], [1.398, 5.704, 10.206], [9.328, 4.942, 9.944], [4.083, 9.208, 6.22], [3.891, 5.219, 10.494], [10.562, 6.857, 14.432], [9.804, 0.37, 7.454], [9.618, 7.426, 9.525], [4.896, 7.964, 5.496], [0.142, 5.61, 7.856], [4.504, 1.344, 8.219], [6.837, 0.195, 12.527], [3.578, 6.018, 13.063], [0.369, 1.413, 8.159], [4.37, 0.25, 5.796], [5.932, 4.308, 16.018], [9.456, 5.36, 5.5], [3.344, 7.788, 15.094], [3.315, 7.041, 8.801], [2.939, 7.414, 13.557], [6.483, 4.088, 13.253], [8.207, 6.273, 7.647], [3.06, 4.377, 6.555], [7.349, 2.369, 7.243], [5.38, 5.677, 19.044], [10.659, 5.586, 23.168], [7.162, 8.393, 23.224], [8.838, 5.19, 19.156], [1.913, 9.544, 22.792], [10.661, 0.336, 23.169], [8.91, 4.294, 22.797], [5.431, 1.61, 17.745], [1.911, 8.074, 21.402], [1.909, 5.55, 21.21], [3.66, 5.587, 23.164], [10.647, 5.256, 14.83], [3.711, 9.525, 18.6], [3.661, 1.711, 21.694], [9.372, 3.47, 17.908], [8.913, 9.543, 22.797], [7.158, 3.144, 23.224], [7.16, 1.707, 21.699], [1.91, 4.294, 22.792], [8.908, 2.823, 21.41], [6.77, 9.34, 18.728], [3.662, 6.961, 21.694], [7.423, 2.476, 17.906], [5.419, 0.3, 21.211], [7.118, 4.08, 19.184], [3.662, 8.397, 23.219], [5.416, 5.551, 21.212], [5.411, 4.294, 22.794], [3.546, 1.454, 19.549], [7.202, 6.674, 19.502], [3.364, 7.97, 17.111], [8.912, 8.073, 21.408], [5.163, 7.412, 17.719], [1.638, 3.643, 17.936], [8.91, 5.547, 21.214], [2.244, 10.094, 11.687], [7.258, 7.588, 17.463], [10.583, 7.869, 17.756], [5.413, 8.075, 21.406], [10.659, 1.708, 21.697], [3.613, 6.673, 19.625], [10.687, 4.261, 19.789], [2.172, 1.255, 17.263], [7.099, 3.176, 16.066], [8.91, 0.298, 21.214], [8.674, 10.261, 19.051], [7.16, 5.584, 23.171], [10.883, 1.65, 19.4], [4.453, 3.694, 16.281], [8.671, 1.011, 17.631], [1.909, 0.3, 21.21], [1.905, 10.564, 18.932], [10.664, 8.396, 23.22], [5.332, 10.661, 19.138], [5.414, 9.544, 22.795], [1.909, 2.823, 21.403], [1.995, 5.397, 19.152], [0.926, 2.584, 14.601], [8.984, 6.358, 17.558], [1.975, 6.624, 17.537], [7.162, 6.958, 21.698], [5.411, 2.825, 21.405], [10.66, 6.959, 21.696], [7.161, 0.334, 23.173], [3.662, 0.337, 23.163], [7.15, 1.272, 19.65], [3.659, 3.147, 23.218], [9.921, 1.197, 10.654], [3.615, 2.675, 17.746], [1.686, 9.253, 17.181], [10.661, 3.146, 23.221], [10.74, 6.727, 19.507], [9.258, 1.689, 13.27], [1.301, 7.259, 13.446], [1.436, 0.253, 15.375], [3.883, 4.272, 18.946], [6.012, 9.342, 11.55], [4.038, 0.674, 12.208], [7.262, 7.88, 15.497], [10.644, 4.28, 12.189], [9.915, 3.527, 14.014], [8.235, 9.247, 11.096], [3.151, 10.677, 14.919], [8.848, 8.835, 17.615], [8.735, 9.437, 13.81], [10.619, 7.81, 15.698], [5.807, 4.917, 12.048], [9.246, 10.508, 12.179]]}, "run_times": ["melt and quench of 2 cells with the learned potential PET-MAD, 64 runs (160 atoms): 1,976 to 4,891 s each on 4 vCPUs (AMD EPYC, Intel Xeon).", "r²SCAN relaxation, 128 runs (160 atoms): 357 to 4,882 s each on 16 vCPUs (AMD EPYC, Intel Xeon).", "HSE06 single point, 4 runs (160 atoms): 571 to 777 s each on 16 vCPUs (AMD EPYC)."]}